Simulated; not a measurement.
{"material": "amorphous In₄₂Zn₄₀Mg₁₈ oxide", "family": "amorphous oxide semiconductors", "design": {"base": "In", "second": "Zn", "second_percent": 40, "third": "Mg", "third_percent": 18, "fourth": null, "fourth_percent": 0}, "nominal_atomic_percent": {"In": 19.0, "Mg": 8.14, "O": 54.75, "Zn": 18.1}, "method": "The learned potential PET-MAD-S 1.6 cooled 6 melts of about 100 atoms (starting temperature 2900 to 3100 K) at 63 to 200 K/ps, with its pressure corrected to DFT's, to 45% of their starting temperature, and then to 300 K in a few ps. r²SCAN+rVV10 then relaxed each glass's atoms and volume at 0 K. Springs kept the hot anions from pairing. So fast a quench leaves more disorder than a real glass has, and the composition may really crystallise or unmix. VASP then calculated the cells in r²SCAN+rVV10 at one k-point, without spin. A cell counts as relaxed if no force is over 0.15 eV/Å. A learned potential proposes how the ions follow a strain or a field, and directions in which it slides are pinned. That can leave one cell's modulus a fifth too high. The moduli are Voigt's averages, an upper bound. Neighbours are counted within 1.32 times the cation's usual distance to its three nearest anions, and their means are over the cations. The mean bond length averages each kind of bond's median. The formation energy is from the elements' crystals and molecules, whose runs had their own cutoff and k-meshes, with no correction. The electrons' responses are plain r²SCAN's. ε∞ is from our DFT code, by perturbation theory on a 3×3×3 mesh, with the cells as VASP had relaxed them. The ions' part of κ is VASP's, with Born charges from a finite field at one k-point. The spectrum is VASP's, of independent electrons on a 3×3×3 mesh, with the empty bands raised by HSE06's shift. Tauc's line is fitted where α is 30,000 to 200,000 per cm, and no gap is given where it ends well below the cells' lowest transitions. The index is at 633 nm, from our DFT code's ε∞, with that spectrum's dispersion.", "check_against_measurements": {"summary": "Against measurements on dense films and bulk glasses of oxides and oxynitrides, this method's mean error, and its root-mean-square error in a change, were: density 1% low and 5% (45 cases); Young's modulus 18% low and 21% (29 cases); index 1% high and 3% (34 cases); dielectric constant κ 3% low and 37% (76 cases); Tauc gap 13% low and 23% (31 cases, and 1 with no value). Over amorphous materials of all sorts, they were 1% high and 2% for 50 bond lengths, and 1% high and 13% for 53 coordination numbers. No formation energy or thermal conductivity was compared. Those cases had ε∞ from VASP's finite field at one k-point, so the index and κ with our DFT code's ε∞ haven't been compared with measurements.", "properties": {"density": {"bar": "met", "least_change_taken_as_resolved": "12%"}, "Young's modulus": {"bar": "missed, with an error in a change of 21% (23% among films), against a bar of 11% and 64% for predicting no change", "least_change_taken_as_resolved": "26%"}, "refractive index": {"bar": "missed, with an error in a change of 4.1% among films, against a bar of 3.5% and 19% for predicting no change", "least_change_taken_as_resolved": "7%"}, "dielectric constant κ": {"bar": "missed, with an error in a change of 37% (45% among films), against a bar of 15% and 90% for predicting no change", "least_change_taken_as_resolved": "57%"}, "mean bond length": {"bar": "missed, with an error in a change of 2.7% among films, against a bar of 2% and 22% for predicting no change", "least_change_taken_as_resolved": "4%"}, "mean coordination number": {"bar": "missed, with an error in a change of 13% (15% among films), against a bar of 10% and 69% for predicting no change", "least_change_taken_as_resolved": "17%"}}}, "density_g_per_cm3": {"mean": 5.748, "standard_error": 0.083, "cells": 6}, "youngs_modulus_gpa": {"mean": 104.888, "standard_error": 4.774, "cells": 6}, "refractive_index": {"mean": 2.097, "standard_error": 0.012, "cells": 4}, "static_dielectric_constant": {"mean": 12.55, "standard_error": 0.613, "cells": 4}, "mean_coordination": {"mean": 4.752, "standard_error": 0.052, "cells": 6}, "mean_bond_length_angstrom": {"mean": 2.069, "standard_error": 0.004, "cells": 6}, "formation_energy_ev_per_atom": {"mean": -1.849, "standard_error": 0.009, "cells": 6}, "reuss_lower_bound_on_youngs_modulus_gpa": 98.26, "neighbours": {"In": {"O": {"number": 5.351, "median_distance_angstrom": 2.147}}, "Mg": {"O": {"number": 4.729, "median_distance_angstrom": 2.026}}, "O": {"In": {"number": 1.865, "median_distance_angstrom": 2.147}, "Mg": {"number": 0.694, "median_distance_angstrom": 2.026}, "Zn": {"number": 1.364, "median_distance_angstrom": 1.984}}, "Zn": {"O": {"number": 4.13, "median_distance_angstrom": 1.984}}}, "notes_on_the_results": {"remarks": ["1 of the 6 melts showed Bragg peaks at first, and ended amorphous only when cooled again, faster.", "HSE06's highest filled and lowest empty levels at Γ, which may be a defect's, lie 2.32, 2.37, 2.24, 2.16 eV apart in the cells. It puts the six levels on each side of the gap 1.17 eV further apart, on average, than r²SCAN does.", "No Tauc gap is given, since the fitted line ends below the cells' lowest transitions.", "The cells' own indices are 2.066, 2.105, 2.093, 2.125, and those cells' mean density is 5.757 g/cm³."]}, "run_times": ["r²SCAN response to a field in our DFT code, 4 runs (97 to 102 atoms): 26 to 33 s each on one H100."]}